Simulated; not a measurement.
{"formula": "C12H4Cl4S4", "space_group": "P2_1/c", "property": "band gap", "method": {"name": "HSE06, without phonons or spin–orbit coupling, but for the values that name the coupling", "program": "dft", "known_error": ""}, "values": {"band_gap_eV": 3.16, "gap_type": "direct", "valence_top_at": "Γ", "conduction_bottom_at": "Γ", "least_direct_gap_eV": 3.16, "band_gap_with_spin_orbit_eV": 3.16}, "structure": {"cell": {"a": 4.12, "b": 13.883, "c": 12.149, "beta": 94.09}, "sites": [["C", "4e", 0.0389, 0.1357, 0.0868], ["C", "4e", 0.1474, 0.0643, 0.1642], ["C", "4e", 0.1453, 0.2309, 0.1039], ["C", "4e", 0.3498, 0.2437, 0.6952], ["C", "4e", 0.3524, 0.0919, 0.2558], ["C", "4e", 0.4508, 0.187, 0.2715], ["H", "4e", 0.3912, 0.7065, 0.157], ["H", "4e", 0.431, 0.17, 0.706], ["S", "4e", 0.0197, 0.5573, 0.6527], ["S", "4e", 0.258, 0.6109, 0.5216], ["Cl", "4e", 0.024, 0.1773, 0.5142], ["Cl", "4e", 0.4976, 0.0102, 0.3549]], "relaxed_in": "r²SCAN+rVV10", "starting_structure": "a measured one from the Crystallography Open Database"}, "ground_state": {"method": "r²SCAN+rVV10", "program": "dft", "energy_above_hull_meV_per_atom": 248, "band_gap_eV": 2.31, "magnetic_order": "none"}, "notes_on_the_results": {"notes": ["Spin–orbit coupling doesn't change the gap in r²SCAN on this structure, and so is taken not to change HSE06's."]}, "run_times": {"this_property": ["HSE06 single point with band energies (48 atoms, 12 k-points, bands at 4 k-points): 52 s on 32 vCPUs (Intel Xeon).", "r²SCAN single point, 2 runs (48 atoms): 4 s (20 k-points) and 21 s (56 k-points) on 16 vCPUs.", "r²SCAN single point with band energies, 2 runs (48 atoms, 20 k-points): 18 s (bands at 7 k-points) and 20 s (bands at 80 k-points) on 16 vCPUs.", "r²SCAN+SOC single point with band energies (48 atoms, 20 k-points, with a search for the band edges over many further k-points): 62 s on 16 vCPUs (Intel Xeon).", "Together these used 61 vCPU-minutes.", "Of these, the runs added for a study of the band edges with spin–orbit coupling (methods run: r²SCAN, r²SCAN+SOC) used 33 vCPU-minutes.", "A calculation may also rest on runs that weren't added for it."]}}